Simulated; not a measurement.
{"formula": "CrSiAsO", "space_group": "P4/nmm", "property": "relaxed structure and formation energy", "method": {"name": "r²SCAN", "program": "dft", "known_error": "On magnetic metals in our tests, it missed measured formation enthalpies by 0.08 eV per atom and volumes by 2% on average. Its competing phases and elements may have used any of our builds. Put on one zero, their energies agreed within 0.13 meV per atom in nine of ten, but about one magnetic run in fifty ended in another state."}, "notes": ["The hull is built from a list of measured and predicted phases of these elements, in the same method. Most of those were relaxed by a learned potential and then loosely by DFT, which in a few left the potential's cell as it was.", "In our tests the cohesive energies of 22 transition metals missed by 0.4 eV per atom on average, and a compound carries its elements' errors in proportion.", "The states at the Fermi level are averaged over about 0.1 eV.", "r²SCAN can give a metal moments that are too large, or that the real one lacks, and can choose the wrong order."], "caution": "Some of these results are doubtful; see the notes after them.", "structure": {"origin_choice": 2, "cell": {"a": 4.073, "c": 8.624}, "sites": [["Cr", "2c", 0.25, 0.25, 0.5116], ["Si", "2a", 0.75, 0.25, 0], ["As", "2c", 0.25, 0.25, 0.841], ["O", "2b", 0.75, 0.25, 0.5]], "relaxed_in": "r²SCAN", "before_relaxation": {"source": "a calculated one from the Open Quantum Materials Database", "space_group": "P4/nmm", "origin_choice": 2, "cell": {"a": 4.119, "c": 8.459}, "sites": [["Cr", "2c", 0.25, 0.25, 0.4693], ["Si", "2a", 0.75, 0.25, 0], ["As", "2c", 0.25, 0.25, 0.8364], ["O", "2b", 0.75, 0.25, 0.5]]}}, "values": {"formation_energy_eV_per_atom": -0.662, "energy_above_hull_meV_per_atom": 684, "cohesive_energy_eV_per_atom": 4.13, "band_gap_eV": 0.0, "states_at_fermi_level_per_eV_per_atom": 0.13, "unenhanced_sommerfeld_coefficient_mJ_per_K2_per_mol_of_atoms": 0.3, "density_g_per_cm3": 3.97, "volume_Å3_per_atom": 17.88, "magnetic_order": "antiferromagnetic", "kind_of_order_is_decided_in_this_method": true, "net_moment_μB_per_formula_unit": 0.0, "dimensions_of_bonding": 3, "is_polar": false, "nearest_neighbours_Å": {"Cr–O": 2.04, "Si–As": 2.46}, "neighbours": {"Cr": "4 O at 2.04 Å and 1 As at 2.84 Å [CrO₄As square pyramid]", "Si": "4 As at 2.46 Å and 4 Si at 2.88 Å [SiAs₄ tetrahedron]", "As": "4 Si at 2.46 Å and 1 Cr at 2.84 Å", "O": "4 Cr at 2.04 Å"}, "shortest_distances_of_other_pairs_Å": {"Cr–Cr": 2.89}, "lowest_mixture_of_other_formulas": [{"formula": "CrAs", "space_group": "P6_3/mmc", "share_of_atoms": 0.417, "formation_energy_eV_per_atom": -0.404, "structure_is_from": "the Materials Project"}, {"formula": "SiO2", "space_group": "P3_221", "share_of_atoms": 0.375, "formation_energy_eV_per_atom": -3.021, "structure_is_from": "the Materials Project"}, {"formula": "CrSi2", "space_group": "I4/mmm", "share_of_atoms": 0.125, "formation_energy_eV_per_atom": -0.267, "structure_is_from": "the Materials Project"}, {"formula": "SiAs", "space_group": "Cmc2_1", "share_of_atoms": 0.083, "formation_energy_eV_per_atom": -0.124, "structure_is_by_analogy": true}], "energy_above_that_mixture_meV_per_atom": 684}, "notes_on_the_results": {"notes": ["DFT reaches this structure both by itself and after a learned potential has taken the relaxation's first steps. Its relaxation looked for no distortion of lower symmetry, except any that an order of spins or orbitals brings. A separate calculation of its harmonic phonons, in the same method, gave an imaginary mode. That may mean that the crystal would distort at 0 K, but in a metal or a magnet it can also be only an error of that calculation. These values are for the structure as given.", "Through its 1 As and 4 O, Cr shares edges with 4 Cr, and corners with 4 Cr (Cr–O–Cr 174°) and 4 Si. Through its 4 As, Si shares edges with 4 Si, and corners with 4 Cr and 4 Si (Si–As–Si 112°).", "The formation energy is relative to antiferromagnetic bcc Cr, diamond Si, black As (not its usual form) and O₂ molecules.", "Another structure of this formula, one from OQMD in space group Pmc2_1, lies 260 meV per atom below the crystal. That structure has a formation energy of −0.921 eV per atom and 18.4 Å³ per atom, and is listed with 8 atoms in its primitive cell. On its own mesh of k-points, that structure's gap is 0.3 eV in r²SCAN (a full calculation may find another magnetic order, and a gap that differs by about 1 eV).", "The CrSi₂ in the mixture lies 21 meV per atom below a measured form, which is in space group P6_422 (COD 1532201).", "In its magnetic order, a distortion strains the crystal by up to 1.5%, which is averaged out in the structure that is given.", "Its electrons could fill whole bands, but these overlap the next by at least 1.27 eV."]}, "run_times": {"relaxation_and_ground_state": ["The learned potential PET-OMat, first guess at the structure, which DFT may not use (8 atoms): 11 s on 4 vCPUs (Intel Xeon).", "r²SCAN single point, 12 runs (spin-polarised): from 8 s (8 atoms, 216 k-points, light settings) to 15 s (16 atoms, 128 k-points, light settings) on 4 vCPUs (AMD EPYC), summing to 2.2 min.", "r²SCAN single point, 17 runs (spin-polarised): from 6 s (16 atoms, 108 k-points, light settings) to 27 s (32 atoms, 144 k-points) on 16 vCPUs, summing to 3.4 min.", "r²SCAN relaxation, 13 runs (spin-polarised): from 10 s (8 atoms, 294 k-points, 5 steps) to 76 s (32 atoms, 80 k-points, 9 steps) on 16 vCPUs (AMD EPYC), summing to 7.1 min.", "r²SCAN relaxation (8 atoms, 100 k-points, spin-polarised, 4 steps): 13 s on 4 vCPUs (AMD EPYC).", "r²SCAN single point with band energies (16 atoms, 288 k-points, bands at 143 k-points, spin-polarised): 27 s on 16 vCPUs (AMD EPYC).", "Together these used 3.1 vCPU-hours."]}}